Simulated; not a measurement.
{"formula": "Ta2Nb5Mo", "space_group": "I4/mmm", "property": "plasma frequency and Fermi velocity", "method": {"name": "r²SCAN", "program": "The DFT code and BoltzTraP2 26.3.1", "known_error": "In our tests on 28 metals, its plasma frequencies missed the measured ones by 13% in the median and were mostly too high, most of all in the magnets Fe and FeSn, at 1.7 and 2.6 times the measured."}, "notes": ["BoltzTraP2 interpolated the bands from 2326 irreducible k-points. The sums over the Fermi surface are at 300 K, without spin–orbit coupling. The plasma frequency is Drude's, unscreened. All electrons are taken to have one mean free path λ, which isn't calculated. Correlations that make electrons heavier are left out."], "structure": {"cell": {"a": 4.635, "c": 13.159}, "sites": [["Ta", "4e", 0, 0, 0.2493], ["Nb", "2a", 0, 0, 0], ["Nb", "8g", 0, 0.5, 0.122], ["Mo", "2b", 0, 0, 0.5]], "relaxed_in": "r²SCAN", "starting_structure": "a calculated one from the Alexandria database"}, "values": {"plasma_frequency_eV": 7.23, "rms_fermi_velocity_1e5_m_per_s": 5.46, "resistivity_times_mean_free_path_1e-16_ohm_m2": 5.48, "lowest_plasma_frequency_eV": 6.55, "highest_plasma_frequency_eV": 7.55, "resistivity_times_mean_free_path_along_best_axis_1e-16_ohm_m2": 4.94, "resistivity_times_mean_free_path_along_worst_axis_1e-16_ohm_m2": 6.99}, "ground_state": {"method": "r²SCAN", "program": "dft", "energy_above_hull_meV_per_atom": 28, "magnetic_order": "none"}, "notes_on_the_results": {"notes": ["The plasma frequency is 7.55 eV in the ab plane and 6.55 along c, with a root mean square of 7.23. On their own k-mesh, these sums have 1.19 states per eV and atom at the Fermi level.", "The resistivity times λ is 4.94 × 10⁻¹⁶ Ω m² in the ab plane and 6.99 along c, with a harmonic mean of 5.48."]}, "run_times": {"this_property": ["r²SCAN single point with band energies, 2 runs (8 atoms, 288 k-points): 10 s (bands at 60 k-points) and 13 s (bands at 153 k-points) on 4 vCPUs (AMD EPYC).", "r²SCAN single point with band energies, 8 runs (8 atoms, 288 k-points): from 10 s (bands at 338 k-points) to 19 s (bands at 1,163 k-points) on 16 vCPUs (AMD EPYC), summing to 1.8 min.", "BoltzTraP2, band interpolation and Boltzmann transport, 5 runs (8 atoms): from 14 s (9 bands, 60 irreducible k-points) to 58 s (10 bands, 2,326 irreducible k-points) on 4 vCPUs (Intel Xeon), summing to 2.3 min.", "Together these used 40 vCPU-minutes."]}}